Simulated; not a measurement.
{"formula": "HfNBr", "space_group": "R-3m", "property": "spin–orbit splittings at the band edges", "method": {"name": "r²SCAN with spin–orbit coupling", "program": "dft", "known_error": "In our tests on 11 semiconductors with no atom heavier than tellurium, r²SCAN's split-off energies were typically 5% under the measured ones (in Carrier and Wei, arXiv:cond-mat/0403409), while its gaps are usually too narrow, and its spin splittings have had only one test against measurement (Sakano et al., arXiv:1205.3005)."}, "notes": ["The bands, and so the gap, were made self-consistent with spin–orbit coupling, with no atom moved.", "The crystal has an inversion, which with time reversal keeps every level twofold, so no band's spins are split.", "Coordinates of k are in the reciprocal axes of the conventional cell.", "The remaining notes are on the crystal's structure and ground state.", "The gap in r²SCAN+rVV10 is typically 20 to 30% too narrow, by our tests."], "values": {"r²SCAN_gap_without_the_coupling_eV": 2.13, "r²SCAN_gap_with_the_coupling_eV": 2.1, "valence_top_at": "Γ", "conduction_bottom_at": "near k = (0.33, 0.33, 0.02)", "valence_spin_splitting_meV": 0, "valence_spin_splitting_coefficient_α_eV_Å": 0, "conduction_spin_splitting_meV": 0, "conduction_spin_splitting_coefficient_α_eV_Å": 0}, "structure": {"cell": {"a": 3.603, "c": 29.341}, "sites": [["Hf", "6c", 0, 0, 0.2107], ["N", "6c", 0, 0, 0.1373], ["Br", "6c", 0, 0, 0.3887]], "relaxed_in": "r²SCAN+rVV10", "starting_structure": "a calculated one from the Materials Project"}, "ground_state": {"method": "r²SCAN+rVV10", "program": "dft", "energy_above_hull_meV_per_atom": 0, "magnetic_order": "none"}, "notes_on_the_results": {"notes": ["Without the coupling, neither edge is a threefold level that lies clear of the other bands, so no split-off energy is given."]}, "run_times": {"this_property": ["r²SCAN single point, 2 runs (6 atoms): 5 s (100 k-points) and 8 s (432 k-points) on 4 vCPUs (AMD EPYC).", "r²SCAN single point with band energies, 2 runs (6 atoms, 100 k-points): 6 s (bands at 33 k-points) and 7 s (bands at 81 k-points) on 4 vCPUs (AMD EPYC).", "r²SCAN+SOC single point with band energies (6 atoms, 100 k-points, with a search for the band edges over many further k-points): 7 s on 16 vCPUs (AMD EPYC).", "Together these used 3.6 vCPU-minutes."]}}